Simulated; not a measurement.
{"formula": "Ba4ZrTi3O12", "space_group": "R-3m", "property": "Seebeck coefficient against doping and temperature", "of": {"carriers": "electrons"}, "method": {"name": "Boltzmann equation at a constant relaxation time, on HSE06's bands with spin–orbit coupling, as our own script fitted them to its levels and r²SCAN's", "program": "The DFT code and BoltzTraP2 26.3.1", "known_error": "In our only tests with gaps over 1 eV in r²SCAN, on three oxides and TiCoSb, whose gaps reach 2.2 eV, it fell short of all 14 measured coefficients, typically by a third. Our checks add no k-points between the lines that a note describes, so a value can occasionally be off by several times what they show, above all where many bands cross near an edge, as in a supercell."}, "notes": ["Each mass is that of one parabolic band with as many electrons and the same conductivity or Seebeck coefficient.", "The values without an axis are for grains of all orientations side by side.", "While one sign of carrier conducts, the coefficient depends on how the relaxation time changes with energy, and not on its length. The second set of values has scattering in proportion to the density of states, which in doped crystals missed measurements by more, nearly always falling short, and sometimes had the wrong sign.", "Doping only moves the Fermi level in the static crystal's bands, which is crude at 10²¹ per cm³. Phonon drag and polarons are left out, and whether the crystal can be so doped or so heated isn't calculated.", "The remaining notes are on the crystal's structure and ground state.", "The gap in r²SCAN is typically 20 to 30% too narrow, by our tests."], "values": {"net_doping_per_cm3": [1e+18, 1e+19, 1e+20, 1e+21], "seebeck_coefficient_microvolt_per_K": {"300 K": [-455, -261, -100, -45], "600 K": [-556, -359, -180, -87], "900 K": [-632, -435, -249, -124]}, "seebeck_coefficient_with_scattering_by_density_of_states_microvolt_per_K": {"300 K": [-403, -211, -57, 17], "600 K": [-489, -293, -111, 9], "900 K": [-545, -348, -158, -15]}, "seebeck_coefficient_by_axis_microvolt_per_K": {"a": {"300 K": [-452, -258, -97, -49], "600 K": [-553, -357, -178, -98], "900 K": [-635, -438, -254, -138]}, "c": {"300 K": [-458, -265, -104, -38], "600 K": [-560, -364, -182, -69], "900 K": [-628, -430, -242, -99]}}, "conductivity_over_relaxation_time_1e18_per_ohm_m_s": {"300 K": [0.036, 0.35, 3.2, 20], "600 K": [0.031, 0.31, 2.9, 19], "900 K": [0.026, 0.26, 2.5, 18]}, "conductivity_over_relaxation_time_by_axis_1e18_per_ohm_m_s": {"a": {"300 K": [0.033, 0.33, 2.9, 18], "600 K": [0.029, 0.28, 2.6, 18], "900 K": [0.024, 0.24, 2.2, 17]}, "c": {"300 K": [0.04, 0.4, 3.8, 25], "600 K": [0.036, 0.36, 3.4, 23], "900 K": [0.031, 0.3, 2.9, 20]}}, "fermi_level_above_the_conduction_band_bottom_eV": {"300 K": [-0.07, -0.01, 0.09, 0.33], "600 K": [-0.2, -0.08, 0.06, 0.3], "900 K": [-0.37, -0.19, 0.0, 0.27]}, "conductivity_mass_in_electron_masses": {"300 K": [0.79, 0.8, 0.88, 1.4], "600 K": [0.91, 0.91, 0.98, 1.5], "900 K": [1.1, 1.1, 1.1, 1.6]}, "seebeck_mass_in_electron_masses": {"300 K": [0.74, 0.74, 0.77, 1.5], "600 K": [0.81, 0.82, 0.87, 1.5], "900 K": [0.98, 0.98, 1.0, 1.6]}, "highest_power_factor_over_relaxation_time_1e10_W_per_m_K2_s": {"300 K": 4.1, "600 K": 14, "900 K": 27}, "doping_at_that_power_factor_per_cm3": {"300 K": 1e+21, "600 K": 1e+21, "900 K": 1e+21}, "seebeck_coefficient_at_that_power_factor_microvolt_per_K": {"300 K": -45, "600 K": -87, "900 K": -124}, "with_a_coefficient_of_at_least_100_microvolt_per_K": {"highest_power_factor_over_relaxation_time_1e10_W_per_m_K2_s": {"300 K": 3.3, "600 K": 12}, "doping_at_that_power_factor_per_cm3": {"300 K": 5e+19, "600 K": 5e+20}, "seebeck_coefficient_at_that_power_factor_microvolt_per_K": {"300 K": -136, "600 K": -100}}, "gap_of_these_bands_eV": 3.64}, "structure": {"cell": {"a": 5.836, "c": 28.728}, "sites": [["Ba", "6c", 0, 0, 0.1321], ["Ba", "6c", 0, 0, 0.28], ["Zr", "3a", 0, 0, 0], ["Ti", "3b", 0, 0, 0.5], ["Ti", "6c", 0, 0, 0.4076], ["O", "18h", 0.1496, 0.8504, 0.4568], ["O", "18h", 0.1633, 0.8367, 0.6249]], "relaxed_in": "r²SCAN", "starting_structure": "a calculated one from the Open Quantum Materials Database"}, "ground_state": {"method": "r²SCAN", "program": "dft", "energy_above_hull_meV_per_atom": 25, "magnetic_order": "none"}, "notes_on_the_results": {"notes": ["The bands are r²SCAN's, corrected by a fit to HSE06's own levels at 34 k-points. Near the edges the fit misses a point that is left out of it by about 2 meV, on average.", "The bands have a gap of 3.64 eV, against a gap of 2.55 eV in r²SCAN with spin–orbit coupling.", "Within 0.3 eV of their bottom, the conduction bands have minima at Γ (one valley).", "The sums count the calculated bands' states within 1.2 eV of the band edges, with BoltzTraP2's limit on the Fermi function's argument (fd._FD_XMAX) set to 60. For the second set, our script finds the mean squared velocity at each energy in bins of 0.005 meV, on up to eight randomly shifted k-meshes.", "BoltzTraP2 interpolated the bands from 157 k-points that symmetry leaves distinct, and misses further points near the edges by about 1 meV. The crystal's lattice planes lie up to 9.6 Å apart, so each k-point near a band edge was put on a line of 16 across the zone, at right angles to those planes. As a check, the sums were repeated with lines of half as many, and with a Fourier series that is smoother from one line to the next, each time with other random shifts. That changes the given tables of Seebeck coefficients and conductivities by 2% or less, with a coefficient's size taken as at least 86 μV/K and at most 500.", "The highest power factor is sought among the dopings of 10¹⁷ to 10²¹ per cm³ that give the coefficient the carriers' own sign, and leave the Fermi level within 0.5 eV of the gap. At 300, 600 and 900 K it is still rising at one of those limits. At 300 and 600 K its coefficient is under 100 μV/K in size, so the carriers' own conduction of heat would leave a poor thermoelectric."]}, "run_times": {"this_property": ["r²SCAN+SOC single point with band energies, 5 runs (20 atoms, 32 k-points): from 11 s (bands at 4 k-points) to 1.8 min (bands at 56 k-points) on 16 vCPUs, summing to 4.3 min.", "Gaussian-process model of a hybrid's correction to the bands, 3 runs: 1 to 2 s each on 4 vCPUs (AMD EPYC), summing to 5 s.", "HSE06+SOC single point with band energies, 3 runs (20 atoms, 16 k-points, light settings): from 1.7 min to 1.8 min (both of those: bands at 9 k-points) on 32 vCPUs (AMD EPYC), summing to 5.2 min.", "BoltzTraP2, band interpolation and Boltzmann transport, 3 runs (20 atoms, 16 bands): from 16 s to 23 s (both of those: 157 irreducible k-points) on 4 vCPUs (AMD EPYC), summing to 61 s.", "BoltzTraP2, band interpolation and search for valleys (20 atoms, 16 bands, 52 irreducible k-points): 3 s on 4 vCPUs (AMD EPYC).", "Together these used 4.0 vCPU-hours."]}}